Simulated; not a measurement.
{"film": "Ni2Al3", "face": "Ni₂Al₃(10-11)", "precursor": "Ni(CH2CHCH2)Cp", "co_reactants": ["Al(C2H5)3"], "abbreviations": {"CpH": "cyclopentadiene, C5H6", "Cp": "cyclopentadienyl, C5H5"}, "about": "A calculated cycle of thermal atomic layer deposition (ALD), in growth on one face of the film itself, so it says nothing of nucleation on another material. Its values are calculated, and use a measurement only where they say so. The precursor and the process may never have been tried, and volatility wasn't calculated. * marks an adsorbed species, (g) a gas and (s) a solid. Formulas show which atoms are joined, and no multiple bonds.", "caveat": "In rev-vdW-DF2's tests of this slab with Cl, CO and an adatom, a finer k-mesh than the energies' moved an energy of adsorption by up to 0.01 eV (0.9%), a wider cell (where the site was the same) by 0.01 eV (0.9%), and more held layers by 0.04 eV (2.9%), where the percentages are of those energies' mean size.", "series": ["Thermal ALD on Ni₂Al₃(10-11) with Al(C2H5)3, in which the metal's precursor changes", "Thermal ALD on Ni₂Al₃(10-11) from Ni(CH2CHCH2)Cp, in which the co-reactant changes", "Thermal ALD from Ni(CH2CHCH2)Cp and Al(C2H5)3, in which the film or its face changes"], "conditions": "Ni(CH2CHCH2)Cp at 10 Pa for 2 s, then Al(C2H5)3 at 100 Pa for 10 s, each followed by 5 s in vacuum. Single Al(C2H5)3 units are in equilibrium with larger molecules, which are taken to land as such units with no barrier.", "method": {"slab": "The slab was cut from the crystal at rev-vdW-DF2's lattice (a = 4.023, c = 4.895 Å), and is 8.5 Å thick, with its lowest 56% of atoms held and Al outermost. In rev-vdW-DF2 it had the lowest surface energy of 27 endings of 9 low-index faces that aren't polar, each in its smallest cell, at chemical potentials midway between those of the film's equilibria with its two neighbouring solids.", "dft": "Plane-wave PAW DFT in our DFT code. Each adsorbed fragment and each step was calculated alone on a slab about 11 to 14 Å wide. Learned potentials proposed poses and paths, and rev-vdW-DF2 gave the structures and the adsorbates' harmonic vibrations. r²SCAN+rVV10, optB88-vdW and RPBE are single points on those. optB88-vdW is close kin to rev-vdW-DF2, so their agreement shows little. RPBE has no dispersion, and can leave a molecule unbound on those structures, which acts as a false barrier to its landing, so its kinetics means little for bulky precursors.", "network": "The steps were listed by rule: the loss of each ligand, the scissions of small fragments, chosen transfers of H and of ligands, and the ways to volatile products. A step outside that list may be faster. A metal complex or silane that any of our cycles doses is taken only in the pose in which it lands, even where a step makes it on the face. Some have a form that is lower by 0.2 to about 2 eV, so such a step can be far too slow. A larger ligand breaks down only by the one or two routes that a rough search with the learned potential PET-MAD found easiest, and takes H in one order. That choice matters: for one Ru precursor, adding other cycles' carbon fragments cut the growth 7 to 600 times, and the precursor's own deposition thousands of times. The co-reactant by itself runs on all this cycle's steps, which depend on the precursor's ligands, so its own deposit, and whether growth counts as self-limited, can differ greatly between cycles on one face.", "rates": "Harmonic transition-state theory, on the adsorbates' own modes less a saddle's lowest, with those under 50 cm⁻¹ raised to that, and ideal gases with their full entropy. There's no tunnelling, and equivalent paths count once. Diffusion and a molecule's landing in its adsorbed state are assumed to have no barrier. An atom joins or leaves a solid, with no barrier, as a bare adatom. On a flat face a lone one usually lies well above the solid, so the last ligand may leave more easily at a real step or island. A metal atom can also do so with one of the face's O, as at a kink, and in a further run with one halogen. Either can give etching, which may or may not be real. Where DFT's layers of a compound film's own elements, or of Al or Zn, gather into islands, atoms also pass straight between those and the solids, which can speed etching as well as growth, though a step's values are a lone adatom's. Other atoms first have to leave theirs.", "simulation": "Our own mean-field rate equations, with 15 sites a nm² and nothing fitted to measurements, ran from the clean face for up to 100 cycles. Residues can go on building up for thousands, so even a growth that isn't marked as still changing may later fall, or stop. By-products never return, one with a metal, Si or B but no C or H leaves no faster than its vapour pressure in that functional allows (where it isn't also a reactant, and the calculated solids and 100 Pa of O2 can make it up; RPBE's is often many powers of ten above the others', and can give false etching), and the face keeps its structure. In a cycle, residues stay on top and block the face, and a solid that their chemical potentials favour is only noted. The precursor was also run by itself, on the steps that all its cycles on this face share, and once more with its metal's carbides, nitrides, oxides and phosphides free to grow and one atomic layer of the film within reach. Any carbon of its own can also become graphite, with no barrier, in a third such run, and in no other. In those three its own O, and its N except on a nitride, are crowded as its other fragments are. No other solid has a surface of its own, so the model can miss the growth of an oxide that ends a real window. The cycles ended sooner only where they repeated exactly, or were very slow to integrate. Any others are marked as still changing if their deposit varied by over 5% plus 0.005 atoms a nm² in the last 30, unless they swing. A swing's mean can depend on the time steps. The metal and each calculated compound of the film's two elements can grow, with no barrier to nucleation or to mixing, though a bare metal atom reaches a compound only through its pure solid, and one atomic layer of the earlier film can react in each cycle, or in the whole of a reactant's run by itself. Many windows rest on that depth. Bare foreign adatoms that are under 1e-20 a site name no solid, unless the face also holds islands of them, or bare carbon chains.", "crowding": "A fragment's binding weakens as in DFT's layers of it, or of one with the same two or more atoms other than H, and steeply beyond the densest, which a small cell can make too sharp for a large ligand. Any other, and NH3, is raised by the layer's spreading pressure times its van der Waals footprint, and if it's volatile by at most its binding. Any attraction in DFT's layers is left out, unless single atoms gather into islands. A gas with a calculated vapour pressure counts as volatile above 1e-4 Pa, a sharp switch that can itself start or stop the growth. Only this cycle's own layers lend their curves, so another cycle on this face may crowd the same fragment differently. A molecule that may lie on top of the layer takes almost no room, so one that evaporates slowly can pile up past a layer. A metal complex's saddle is raised as its reactants are, and any other by the mean of its two sides. There are no hydrogen bonds between unlike species, so NH3 and H2O are hindered too much. In 5678 of our rev-vdW-DF2 calculations of a fragment or a saddle in a layer of another, made after this rule was chosen, the mean rise was 0.52 eV, and 0.80 eV by this rule, whose mean error was 0.50 eV (77% of the rises' mean size). 40% of those layers were of O, CO, Cl or F, and 75% on pure metals. A full layer can jam, since a step's products need their whole size in it, which can give a false lack of growth. Growth can be very sensitive to those sizes: making one residue 7% smaller cut one cycle's a hundredfold, and giving fragments that differ only in H their own sizes, in place of one, moved some onsets by over 200 K, in several functionals alike. The model also assumes that H crowds only H, that bare metal atoms crowd only each other, that a co-reactant's own O, N, halogen, Si, B, Al or Zn species crowd only each other (but for O beside a halide or oxide precursor), and that all the rest crowd each other. In DFT's layers those groups do crowd each other. The assumption stands in for a real layer's defects and for reactions on top of it, so the groups' amounts can add up to more than a real face holds. One further run has a single group. Where a layer was calculated in two cells, and its lone fragment binds more strongly in the wider one than in the narrower, that gain is left out, as is any smaller repulsion."}, "checks_against_measurements": ["This model missed our pass mark against published processes (70% of each outcome right, and temperatures within 50 K, better than guessing their median and 75% in order). So did an earlier version, whose cases guided its changes. It ran at its own doses, on flat faces, and is fitted to no case, but wasn't built blind to any. Growth counted, self-limited or not, at any temperature that the paper tried, unless one foreign solid stayed favoured. The figures are rev-vdW-DF2's. Its new cases are too few for a pass. Of 6 processes that grew the metal, it grew it in 3, but all of those are just old cases with one more dose. In 6 that grew an oxide or a nitride, it grew no metal, but nothing else either. For 7 precursors, its temperatures of decomposition were a mean 219 K from the published ones (42% of the absolute temperature; +162 K with its sign), or 120 K (23%; +40 K) if their carbon can become graphite, against 85 K for guessing their median. Many of the published ones are only upper bounds, and one is disputed. On the old cases, which are no test of the changes, it grew the metal in 19 of the 24 that did (RPBE in 4, and rev-vdW-DF2 in 2 if every adsorbate crowds every other), and wrongly in 3 of the 11 that didn't. It was off by 78 K (16%; +58 K) in 18 lowest reported temperatures of growth, against 47 K for guessing, and by 267 K (50%; +255 K) in 8 of decomposition, or 126 K (24%; +37 K) with graphite, against 86 K. Temperatures outside 50 to 650 °C count as those ends, and without graphite 9 of the 15 precursors didn't decompose below 650 °C. Most of the processes that grew the metal burn the ligands of Ru, Rh or Ir, and none confirms the model's growth from a chloride, or of a silicide or an aluminide.", "The model also missed our pass mark on published processes for Co, Cu, Ni, Pt, W and four nitrides, with no silicide or aluminide among them. They were listed beforehand, but the model was then changed after runs on closely related cycles, and a few weren't calculated. In rev-vdW-DF2 it grew the metal in 13 of 15 that did (7 if every adsorbate crowds every other, and 4 in RPBE), though two of those were only a Cu precursor's own decomposition. The count stayed at 13 until more of nitrogen's steps were added, which made it 14, but that came after these results had been seen, so the gain is no test. It grew the metal in just 2 of 12 more that had been set aside as poorer tests. It grew a conducting nitride in 2 of 10 that did, and only from 450 °C. Of 28 that gave an oxide, another nitride or nothing, it wrongly grew the conductor in 11 (4 with that crowding), and nothing in 14. With O₂ or O₃ as the only co-reactant, all 12 processes of Co, Cu, Ni and W really gave oxides, but it gave the metal in 7. It was off by a mean 122 K (23% of the absolute temperature; +89 K with its sign) in 11 lowest reported temperatures of growth, most of all on the nitrides, against 79 K for guessing their median. In 11 temperatures of decomposition, many only bounds and none on Cu or Ni, it was off by 264 K (51%; +264 K), or 135 K (26%; +84 K) with graphite, against 66 K. Those figures count as 650 °C the 2 that didn't grow below that, and the 7 that didn't decompose (1 with graphite).", "Against the tabulated enthalpies of 26 whole reactions of 12 precursors (halides, carbonyls and RuO₄), for each molecule of precursor, the mean absolute error was 1.57 eV (47% of the mean size) in rev-vdW-DF2, 1.59 (47%) in r²SCAN+rVV10, 1.94 (57%) in optB88-vdW and 1.76 (52%) in RPBE. Every one was too far uphill in every method, so the methods' spread doesn't show this error. VASP repeated three of them in all but RPBE, and was a further 0.05 to 0.36 eV uphill (2% to 13% of the error). In rev-vdW-DF2, 93 differences between them of over 0.3 eV (5.1 on average) were 15% off, and 95% had the right sign. So rev-vdW-DF2 missed our pass mark (0.5 eV and 15%). For 3 that burn two precursors' ligands, the mean absolute error was 5.53 eV (8.9% of the mean size) in rev-vdW-DF2, 4.46 (7.1%) in r²SCAN+rVV10, 5.67 (9.1%) in optB88-vdW and 4.88 (7.8%) in RPBE. So rev-vdW-DF2 missed our pass mark (the same).", "Against 15 barriers of small molecules on Ru, Rh, Ir and NiAl, derived from measurements (three are those of functionals that match molecular beams, one of them RPBE), the mean absolute error was 0.41 eV (46% of the mean size) in rev-vdW-DF2, 0.50 (55%) in r²SCAN+rVV10, 0.35 (39%) in optB88-vdW and 0.16 (18%) in RPBE. On average rev-vdW-DF2 put the 7 from the gas 0.56 eV (77%) too low, the 5 splittings on the surface 0.29 eV (31%) too low and the 3 recombinations 0.28 eV (22%) too high. In rev-vdW-DF2, 29 differences between them of over 0.2 eV (0.87 on average) were 58% off, and 86% had the right sign. So rev-vdW-DF2 missed our pass mark (0.2 eV and 25%, with differences under 50% off and 85% right in sign). RPBE met it. Trends between faces are barely tested. No measured case had a halogen, a precursor or a large ligand, or was on Mo or a silicide.", "Against 9 binding energies of H, O and small molecules on Ru, Rh and Ir, derived from measurements, the mean absolute error was 0.33 eV (29% of the mean size) in rev-vdW-DF2, 0.49 (43%) in r²SCAN+rVV10, 0.33 (29%) in optB88-vdW and 0.29 (25%) in RPBE. In rev-vdW-DF2, all of them were too strong. RPBE's error is mostly that of NH₃ and two alkanes, which it binds too weakly or not at all. In rev-vdW-DF2, 7 differences between them of over 0.2 eV (0.61 on average) were 25% off, and 100% had the right sign. So rev-vdW-DF2 missed our pass mark (0.2 eV and 25%, with differences under 50% off and 85% right in sign). Trends between faces are barely tested. No measured case had a halogen, a precursor or a large ligand, or was on Mo or a compound."], "this_network": {"fragments": 59, "steps": {"with a saddle": 80, "with no saddle on their lowest proposed path": 1, "with an estimated top": 3, "dropped, since a fragment of theirs falls apart by itself": 1}, "layers": 12}, "how_steps_are_given": "All are for the bare face, and count from reactants that lie apart, so crowding changes them. A rate is the constant times each reactant's coverage, and a landing's is for one site at its dose's pressure. The lists of fastest steps rank only scissions, chosen transfers and desorption, and not additions or most other reverse steps, which may be faster.", "cycle": {"simulation": "rev-vdW-DF2's at 400 °C", "outcome": "no growth of Ni2Al3, with solid C favoured; the co-reactant by itself, from the clean face, goes on depositing its own metal", "route": "A closed route for one unit of film, which doesn't run at any useful rate. It's pieced together from the commonest steps in any of that simulation's cycles, with a preference for taking up a co-reactant and for ordinary by-products.", "net": {"reaction": "2 Ni(CH2CHCH2)Cp(g) + 7 Al(C2H5)3(g) → Ni2Al3(s) + 2 Al(CH2CHCH2)(C2H5)2(g) + 2 AlCp(g) + 17 C2H4(g) + 17/2 H2(g)", "electronic energy, and free energy at 200, 300 and 400 °C with each gas at 1 bar, in eV": {"rev-vdW-DF2": [12.19, -2.65, -5.25, -7.82], "r²SCAN+rVV10": [14.41, -0.44, -3.04, -5.61], "optB88-vdW": [12.19, -2.66, -5.26, -7.83], "RPBE": [10.61, -4.24, -6.84, -9.41]}, "by_other_methods": {"about": "Enthalpy at 298 K, partly from measurement. The gases and the solid's free atoms are in each method, in Gaussians, with rev-vdW-DF2's vibrations. The atoms condense by their elements' measured enthalpies of sublimation (CRC Handbook, 2000), and a compound forms from its elements in rev-vdW-DF2. It has no spin–orbit coupling, whose lowering of a heavy atom would put deposition further downhill. No rate or simulation uses it. Against the tabulated enthalpies of 12 reductions of gaseous halides and oxides by H₂, the mean absolute error was 0.46 eV (20% of the mean size) in ωB97M-V, 0.55 (23%) in ωB97M(2) and 0.35 (15%) in CCSD(T). So ωB97M-V missed our pass mark (0.5 eV and 15%). On the 26 reactions by which the slabs' methods were checked, the mean absolute error was 0.72 eV (21% of the mean size) in ωB97M-V, 0.85 (25%) in ωB97M(2) and 0.32 (9.4%) in CCSD(T). On the 3 that burn ligands, the mean absolute error was 1.68 eV (2.7% of the mean size) in ωB97M-V, 1.68 (2.7%) in ωB97M(2) and 0.32 (2.1%) in CCSD(T) (on the 1 that gave a value). No scored case had Rh or Ir. The double hybrid ωB97M(2) can break down on Ni and Co complexes: it gives 4.0 eV for Ni(CO)4 → Ni + 4 CO, over twice CCSD(T)'s 1.9. No scored case had Co.", "enthalpy_at_25_°C_eV": {"CCSD(T)": 11.14, "ωB97M-V": 9.97, "ωB97M(2)": 13.94}}}, "doses": [{"dose": "Ni(CH2CHCH2)Cp", "sum": "2 Ni(CH2CHCH2)Cp(g) + 7 Al* → Ni2Al3(s) + 2 AlCp(g) + 2 Al(CH2CHCH2)*", "steps": [{"step": "Ni(CH2CHCH2)Cp(g) → Ni(CH2CHCH2)(Cp)*", "times": "2", "rev-vdW-DF2": [-1.16, 0.0, 3.8, 3.8, 3.7], "r²SCAN+rVV10": [-1.26, 0.0, 3.8, 3.8, 3.7], "optB88-vdW": [-1.27, 0.0, 3.8, 3.8, 3.7], "RPBE": [-0.37, 0.0, 3.1, 2.6, 2.2]}, {"step": "Ni(CH2CHCH2)(Cp)* → Ni(Cp)* + CH2CHCH2*", "times": "2", "rev-vdW-DF2": [-3.51, 0.29, 9.8, 10.3, 10.7], "r²SCAN+rVV10": [-3.61, 0.4, 8.7, 9.4, 9.9], "optB88-vdW": [-3.54, 0.31, 9.6, 10.2, 10.6], "RPBE": [-3.1, 0.65, 6.0, 7.2, 8.0], "bonds_at_the_saddle": "Ni–C 2.21 Å", "log10_prefactor": 12.9}, {"step": "Ni(Cp)* → Ni* + (Cp)*", "times": "2", "rev-vdW-DF2": [0.71, 1.43, -2.2, 0.2, 2.0], "r²SCAN+rVV10": [1.11, 1.73, -5.3, -2.4, -0.2], "optB88-vdW": [0.59, 1.36, -1.5, 0.8, 2.5], "RPBE": [0.89, 1.75, -5.6, -2.6, -0.4], "bonds_at_the_saddle": "Ni–C 2.28 Å", "log10_prefactor": 12.8}, {"step": "Al* + (Cp)* → Al(Cp)*", "times": "2", "rev-vdW-DF2": [0.81, 2.4, 4.5, 5.9], "r²SCAN+rVV10": [0.78, 2.4, 4.4, 5.8], "optB88-vdW": [0.85, 1.06, 2.3, 4.3, 5.8], "RPBE": [0.25, 0.9, 4.0, 5.7, 7.0], "bonds_at_the_saddle": "Al–C 2.46 Å", "log10_prefactor": 13.7}, {"step": "Al(Cp)* → AlCp(g)", "times": "2", "rev-vdW-DF2": [1.69, 1.69, -1.4, 1.5, 3.6], "r²SCAN+rVV10": [1.94, 1.94, -4.0, -0.6, 1.7], "optB88-vdW": [1.69, 1.69, -1.4, 1.6, 3.6], "RPBE": [1.34, 1.34, 2.4, 4.6, 6.2], "log10_prefactor": 16.4}, {"step": "Al* + CH2CHCH2* → Al(CH2CHCH2)*", "times": "2", "rev-vdW-DF2": [0.68, -0.8, 1.6, 3.3], "r²SCAN+rVV10": [0.66, 1.48, -2.9, -0.1, 1.8], "optB88-vdW": [0.7, 1.3, -0.9, 1.5, 3.2], "RPBE": [0.65, 1.39, -1.9, 0.7, 2.5], "bonds_at_the_saddle": "Al–C 3.66 Å", "log10_prefactor": 12.9}, {"step": "Ni* → Ni(s)", "times": "2", "reaction_energy_eV": {"rev-vdW-DF2": 0.06, "r²SCAN+rVV10": -0.2, "optB88-vdW": 0.13, "RPBE": 0.2}}, {"step": "3/4 Ni(s) + Al* → 1/4 Ni3Al4(s)", "times": "8/3", "reaction_energy_eV": {"rev-vdW-DF2": -1.03, "r²SCAN+rVV10": -1.13, "optB88-vdW": -0.97, "RPBE": -0.96}}, {"step": "2 Ni3Al4(s) + Al* → 3 Ni2Al3(s)", "times": "1/3", "reaction_energy_eV": {"rev-vdW-DF2": -0.41, "r²SCAN+rVV10": -0.43, "optB88-vdW": -0.48, "RPBE": -0.31}}]}, {"dose": "Al(C2H5)3", "sum": "7 Al(C2H5)3(g) + 2 Al(CH2CHCH2)* → 2 Al(CH2CHCH2)(C2H5)2(g) + 7 Al* + 17 C2H4(g) + 17/2 H2(g)", "steps": [{"step": "Al(C2H5)3(g) → Al(C2H5)2* + C2H5*", "times": "7", "note": "No minimum was found for Al(C2H5)3*, whose pieces stand for it.", "rev-vdW-DF2": [-2.13, 0.0, 4.9, 4.8, 4.8], "r²SCAN+rVV10": [-2.35, 0.0, 4.9, 4.8, 4.8], "optB88-vdW": [-2.16, 0.0, 4.9, 4.8, 4.8], "RPBE": [-1.03, 0.0, 4.9, 4.8, 4.8]}, {"step": "Al(C2H5)2* → Al(C2H5)* + C2H5*", "times": "7", "rev-vdW-DF2": [-0.64, 0.02, 12.1, 12.2, 12.2], "r²SCAN+rVV10": [-0.6, 0.07, 11.6, 11.7, 11.8], "optB88-vdW": [-0.69, 0.0, 12.3, 12.3, 12.3], "RPBE": [-0.8, 0.0, 12.4, 12.4, 12.4], "bonds_at_the_saddle": "Al–C 2.49 Å", "log10_prefactor": 12.3}, {"step": "Al(C2H5)* → Al* + C2H5*", "times": "7", "rev-vdW-DF2": [-0.3, 0.7, 5.5, 6.7, 7.6], "r²SCAN+rVV10": [-0.27, 0.79, 4.5, 6.0, 7.0], "optB88-vdW": [-0.3, 0.75, 5.0, 6.3, 7.3], "RPBE": [-0.11, 0.97, 2.7, 4.5, 5.7], "bonds_at_the_saddle": "Al–C 2.43 Å", "log10_prefactor": 12.9}, {"step": "Al(CH2CHCH2)* + C2H5* → Al(CH2CHCH2)(C2H5)*", "times": "2", "rev-vdW-DF2": [0.16, 1.01, 2.6, 4.6, 6.0], "r²SCAN+rVV10": [0.05, 1.04, 2.3, 4.4, 5.8], "optB88-vdW": [0.18, 1.01, 2.6, 4.6, 6.0], "RPBE": [0.17, 0.92, 3.5, 5.3, 6.6], "bonds_at_the_saddle": "Al–C 2.67 Å", "log10_prefactor": 13.5}, {"step": "Al(CH2CHCH2)(C2H5)* + C2H5* → Al(CH2CHCH2)(C2H5)2*", "times": "2", "rev-vdW-DF2": [0.54, 0.8, 3.5, 5.0, 6.0], "r²SCAN+rVV10": [0.58, 0.84, 3.1, 4.6, 5.7], "optB88-vdW": [0.53, 0.83, 3.2, 4.7, 5.8], "RPBE": [0.66, 1.0, 1.4, 3.2, 4.5], "bonds_at_the_saddle": "Al–C 2.57 Å", "log10_prefactor": 12.0}, {"step": "Al(CH2CHCH2)(C2H5)2* → Al(CH2CHCH2)(C2H5)2(g)", "times": "2", "rev-vdW-DF2": [2.33, 2.33, -5.6, -1.3, 1.7], "r²SCAN+rVV10": [2.47, 2.47, -7.1, -2.6, 0.6], "optB88-vdW": [2.4, 2.4, -6.3, -1.9, 1.2], "RPBE": [0.99, 0.99, 8.6, 10.4, 11.7], "log10_prefactor": 19.1}, {"step": "C2H5* → C2H4* + H*", "times": "17", "rev-vdW-DF2": [-0.2, 1.25, 0.9, 3.0, 4.5], "r²SCAN+rVV10": [-0.19, 1.35, -0.2, 2.1, 3.7], "optB88-vdW": [-0.26, 1.23, 1.1, 3.2, 4.6], "RPBE": [-0.14, 0.4, 2.6, 4.2], "bonds_at_the_saddle": "C–H 2.02 Å", "log10_prefactor": 14.0}, {"step": "C2H4* → C2H4(g)", "times": "17", "rev-vdW-DF2": [1.66, 1.66, -0.6, 2.4, 4.4], "r²SCAN+rVV10": [1.77, 1.77, -1.8, 1.4, 3.6], "optB88-vdW": [1.71, 1.71, -1.1, 2.0, 4.1], "RPBE": [1.17, 1.17, 4.6, 6.7, 8.1], "log10_prefactor": 16.9}, {"step": "2 H* → H2*", "times": "17/2", "rev-vdW-DF2": [0.8, 2.4, 4.2, 5.6], "r²SCAN+rVV10": [0.92, 1.19, 0.9, 3.0, 4.5], "optB88-vdW": [0.87, 1.13, 1.5, 3.5, 5.0], "RPBE": [0.73, 2.3, 4.2, 5.6], "bonds_at_the_saddle": "H–H 0.92 Å", "log10_prefactor": 13.4}, {"step": "H2* → H2(g)", "times": "17/2", "rev-vdW-DF2": [0.05, 0.05, 11.5, 11.4, 11.3], "r²SCAN+rVV10": [0.05, 0.05, 11.5, 11.4, 11.3], "optB88-vdW": [0.06, 0.06, 11.3, 11.3, 11.2], "RPBE": [-0.01, 0.0, 12.1, 11.9, 11.8], "log10_prefactor": 11.8}]}]}, "competing_reactions": {"fastest_steps_of_each_reactant_and_ligand": {"Ni(CH2CHCH2)(Cp)*": [{"step": "Ni(CH2CHCH2)(Cp)* → Ni(cyclo[CCHCHCHCH])(CH2CHCH2)* + H*", "note": "Its top isn't a converged saddle, but is held where a learned potential's was.", "rev-vdW-DF2": [-2.56, 0.03, 12.1, 12.1, 12.1], "r²SCAN+rVV10": [-2.62, 0.09, 11.5, 11.6, 11.7], "optB88-vdW": [-2.61, 0.02, 12.1, 12.2, 12.2], "RPBE": [-1.93, 0.24, 9.9, 10.3, 10.6], "log10_prefactor": 12.4}, {"step": "Ni(CH2CHCH2)(Cp)* → Ni(Cp)* + CH2CHCH2*", "values": "as above"}, {"step": "Ni(CH2CHCH2)(Cp)* → Ni(CH2CHCH)(Cp)* + H*", "rev-vdW-DF2": [-2.32, 0.53, 8.1, 9.0, 9.6], "r²SCAN+rVV10": [-2.32, 0.6, 7.4, 8.4, 9.1], "optB88-vdW": [-2.44, 0.56, 7.8, 8.7, 9.4], "RPBE": [-1.79, 0.62, 7.2, 8.3, 9.0], "bonds_at_the_saddle": "C–H 1.65 Å", "log10_prefactor": 13.7}, {"step": "Ni(CH2CHCH2)(Cp)* → Ni(CH2CHCH2)Cp(g)", "rev-vdW-DF2": [1.16, 1.16, 5.3, 7.4, 8.8], "r²SCAN+rVV10": [1.26, 1.26, 4.2, 6.4, 8.0], "optB88-vdW": [1.27, 1.27, 4.2, 6.4, 8.0], "RPBE": [0.37, 0.37, 13.0, 13.1, 13.1], "log10_prefactor": 17.6}], "CH2CHCH2*": [{"step": "CH2CHCH2* → CH2CHCH* + H*", "rev-vdW-DF2": [0.15, 1.32, 1.0, 3.2, 4.8], "r²SCAN+rVV10": [0.07, 1.4, 0.2, 2.6, 4.2], "optB88-vdW": [0.13, 1.33, 1.0, 3.2, 4.8], "RPBE": [0.14, 1.32, 1.0, 3.2, 4.8], "bonds_at_the_saddle": "C–H 1.60 Å", "log10_prefactor": 14.8}], "(Cp)*": [{"step": "(Cp)* → cyclo[CCHCHCHCH]* + H*", "rev-vdW-DF2": [0.04, 1.57, -2.0, 0.7, 2.6], "r²SCAN+rVV10": [0.0, 1.54, -1.6, 1.0, 2.9], "optB88-vdW": [-0.01, 1.61, -2.4, 0.3, 2.3], "RPBE": [-0.03, 1.7, -3.4, -0.5, 1.6], "bonds_at_the_saddle": "C–H 1.53 Å", "log10_prefactor": 14.5}, {"step": "(Cp)* → CHCHCHCHCH*", "rev-vdW-DF2": [0.2, 1.62, -3.2, -0.3, 1.7], "r²SCAN+rVV10": [0.08, 1.6, -3.1, -0.2, 1.8], "optB88-vdW": [0.13, 1.63, -3.4, -0.4, 1.7], "RPBE": [0.31, 1.69, -4.0, -1.0, 1.2], "bonds_at_the_saddle": "C–C 2.15 Å", "log10_prefactor": 13.9}], "C2H5*": [{"step": "C2H5* → C2H4* + H*", "values": "as above"}, {"step": "C2H5* → CH3CH* + H*", "rev-vdW-DF2": [0.01, 1.47, -1.6, 0.9, 2.6], "r²SCAN+rVV10": [0.05, 1.57, -2.6, 0.0, 1.9], "optB88-vdW": [-0.04, 1.52, -2.1, 0.5, 2.3], "RPBE": [0.02, 1.52, -2.1, 0.5, 2.3], "bonds_at_the_saddle": "C–H 1.72 Å", "log10_prefactor": 13.8}, {"step": "C2H5* → CH2* + CH3*", "rev-vdW-DF2": [-0.41, 1.93, -6.6, -3.1, -0.6], "r²SCAN+rVV10": [-0.44, 2.04, -7.7, -4.0, -1.4], "optB88-vdW": [-0.47, 1.93, -6.5, -3.1, -0.6], "RPBE": [-0.45, 1.94, -6.7, -3.2, -0.7], "bonds_at_the_saddle": "C–C 2.23 Å", "log10_prefactor": 13.9}]}, "the_precursor_alone": {"about": "One dose and purge of the precursor on the clean face at 400 °C, in rev-vdW-DF2's simulation.", "gases_given_off_less_taken_up_per_nm2": {"H2(g)": 5.0, "C2H2(g)": 0.44, "CH3CHCH2(g)": 0.12, "AlCp(g)": 0.06}, "left_on_each_nm2": {"cyclo[CCCHCHCH]*": 2.6, "CHCHCH*": 0.87, "CHCHCHCH*": 0.64, "Al(CH2CHCH2)*": 0.22, "CHCHCC*": 0.12, "CH2CCH*": 0.11}, "one_of_its_routes": "Ni2Al3(s) + Ni(CH2CHCH2)Cp(g) → 3 NiAl(s) + cyclo[CCCHCHCH]* + CHCHCH* + 2 H2(g)", "steps": [{"step": "Ni(CH2CHCH2)Cp(g) → Ni(CH2CHCH2)(Cp)*", "values": "as above"}, {"step": "Ni(CH2CHCH2)(Cp)* → Ni(cyclo[CCHCHCHCH])(CH2CHCH2)* + H*", "values": "as above"}, {"step": "Ni(cyclo[CCHCHCHCH])(CH2CHCH2)* → Ni(CH2CHCH2)* + cyclo[CCHCHCHCH]*", "rev-vdW-DF2": [-0.26, 0.42, 8.8, 9.5, 10.1], "r²SCAN+rVV10": [-0.23, 0.52, 7.8, 8.7, 9.3], "optB88-vdW": [-0.3, 0.34, 9.7, 10.3, 10.7], "RPBE": [-0.46, 0.34, 9.7, 10.2, 10.6], "bonds_at_the_saddle": "Ni–C 3.25 Å", "log10_prefactor": 13.2}, {"step": "cyclo[CCHCHCHCH]* → cyclo[CCCHCHCH]* + H*", "rev-vdW-DF2": [-0.36, 1.36, 0.0, 2.3, 3.9], "r²SCAN+rVV10": [-0.53, 1.3, 0.6, 2.8], "optB88-vdW": [-0.41, 1.38, -0.2, 2.1, 3.7], "RPBE": [-0.24, 1.52, -1.7, 0.9], "bonds_at_the_saddle": "C–H 1.65 Å", "log10_prefactor": 14.2}, {"step": "Ni(CH2CHCH2)* → Ni* + CH2CHCH2*", "rev-vdW-DF2": [0.06, 0.85, 3.9, 6.5], "r²SCAN+rVV10": [0.36, 1.11, 1.1, 3.1], "optB88-vdW": [-0.05, 0.74, 5.0, 6.4, 7.3], "RPBE": [0.15, 0.87, 3.6, 6.4], "bonds_at_the_saddle": "Ni–C 3.35 Å", "log10_prefactor": 12.9}, {"step": "CH2CHCH2* → CH2CHCH* + H*", "values": "as above"}, {"step": "CH2CHCH* → CHCHCH* + H*", "rev-vdW-DF2": [-0.25, 1.1, 3.0, 4.8, 6.1], "r²SCAN+rVV10": [-0.31, 1.26, 1.3, 3.4, 4.9], "optB88-vdW": [-0.31, 1.07, 3.4, 5.1, 6.3], "RPBE": [-0.08, 1.21, 3.9, 5.3], "bonds_at_the_saddle": "C–H 1.71 Å", "log10_prefactor": 14.5}, {"step": "2 H* → H2*", "times": "2", "values": "as above"}, {"step": "H2* → H2(g)", "times": "2", "values": "as above"}, {"step": "Ni* → Ni(s)", "values": "as above"}, {"step": "Ni2Al3(s) → 2 NiAl(s) + Al*", "reaction_energy_eV": {"rev-vdW-DF2": 0.41, "r²SCAN+rVV10": 0.47, "optB88-vdW": 0.44, "RPBE": 0.33}}, {"step": "1/3 Ni(s) + Al* → 1/3 NiAl3(s)", "times": "3", "reaction_energy_eV": {"rev-vdW-DF2": -0.47, "r²SCAN+rVV10": -0.54, "optB88-vdW": -0.41, "RPBE": -0.43}}, {"step": "1/2 NiAl3(s) → 1/2 NiAl(s) + Al*", "times": "2", "reaction_energy_eV": {"rev-vdW-DF2": 0.09, "r²SCAN+rVV10": 0.14, "optB88-vdW": 0.04, "RPBE": 0.05}}]}, "by_thermodynamics": {"Ni(CH2CHCH2)Cp": {"reaction": "Ni2Al3(s) + Ni(CH2CHCH2)Cp(g) → 3 NiAl(s) + 11/2 C(s) + 5/2 CH4(g)", "electronic energy, and free energy at 200, 300 and 400 °C with each gas at 1 bar, in eV": {"rev-vdW-DF2": [-5.21, -6.0, -6.15, -6.29], "r²SCAN+rVV10": [-5.39, -6.18, -6.33, -6.47], "optB88-vdW": [-5.21, -6.0, -6.15, -6.29], "RPBE": [-4.42, -5.21, -5.36, -5.5]}}, "Al(C2H5)3": {"reaction": "Al(C2H5)3(g) → 1/4 Al4C3(s) + 3/2 C(s) + 15/4 CH4(g)", "electronic energy, and free energy at 200, 300 and 400 °C with each gas at 1 bar, in eV": {"rev-vdW-DF2": [-2.5, -4.0, -4.27, -4.53], "r²SCAN+rVV10": [-2.67, -4.17, -4.44, -4.7], "optB88-vdW": [-2.47, -3.97, -4.24, -4.5], "RPBE": [-2.22, -3.72, -3.99, -4.25]}}}, "decomposition_in_the_gas": {"method": "Single points in Gaussian bases in our DFT code, on PBE0-D3(BJ) structures, for the single steps that a search with the learned potential OrbMol-v2 found likeliest. Saddles have transition-state theory's rates, and bonds that break without one a ceiling, from rejoining at every collision. The rates are for 10 Pa of the vapour in 100 Pa of N2, and are forward ones alone, so less is lost where the products rejoin. Surfaces, chains and routes of several steps aren't counted, and can be far faster. Against 5 measured rates of silanes' and aluminium alkyls' eliminations at high pressure, the rates were off by a mean factor of 18.1 in ωB97M-V, 19.8 in PBE0-D3(BJ) and 86.0 in r²SCAN-D4. As free-energy barriers, in ωB97M-V, 8 differences between them of over 0.2 eV (0.68 on average) were 29% off, and 100% had the right sign. So ωB97M-V missed our pass mark (tenfold, with differences under 50% off and 85% right in sign). No transition metal's rate was checked, nor the slowing at low pressure. These rates aren't in the simulation.", "Ni(CH2CHCH2)Cp": {"fastest_at_400_°C": "Ni(CH2CHCH2)Cp → NiHCp + CH2CCH2", "doubts": ["Some of these results are doubtful; see the notes after them."], "log10 of a ceiling on the calculated channels' forward rate per second at 200, 300 and 400 °C": {"ωB97M-V": [-7.3, -2.6, 0.7], "PBE0-D3(BJ)": [-8.6, -3.6, -0.2], "r²SCAN-D4": [-12.4, -6.8, -2.9], "ωB97M(2)": [-23.1, -15.6, -10.4], "CCSD(T)": [-15.0, -8.9, -4.7]}, "notes_on_the_results": {"doubts": ["The fastest channel, Ni(CH2CHCH2)Cp → NiHCp + CH2CCH2, needs a change of spin, so its real rate may be lower by many powers of ten.", "ωB97M-V's energy of Ni(CH2CHCH2)Cp → NiHCp + CH2CCH2 is 70 kJ/mol below CCSD(T)'s 337 (both electronic), so the main value is unsure.", "The energy of Ni(CH2CHCH2)Cp → NiHCp + CH2CCH2 by ωB97M(2) lies 97 kJ/mol outside the other functionals' 267 to 313 (all electronic). Either side may be wrong."]}}, "Al(C2H5)3": {"fastest_at_400_°C": "Al(C2H5)3 → AlH(C2H5)2 + C2H4", "log10 of the calculated channels' forward rate per second at 200, 300 and 400 °C": {"ωB97M-V": [-1.5, 1.0, 2.8], "PBE0-D3(BJ)": [-0.8, 1.6, 3.3], "r²SCAN-D4": [0.5, 2.6, 4.2], "ωB97M(2)": [-2.0, 0.6, 2.4], "CCSD(T)": [-1.8, 0.8, 2.6]}}}}, "simulated_growth": {"about": "Simulated every 25 °C. Growth is the metal's atoms a nm² in the last cycle, and counts from 0.15. It's unlimited, as in chemical vapour deposition, if it's over 30 or if a dose of the precursor by itself still deposits over a quarter as much after 200 to 1,900 s of it, on the shared steps, which lack any traps or routes that this cycle's add. That deposit may then still be changing, by tenfold or more. What one reactant deposits otherwise is named at about that share, and etching is a net loss of the metal. Such rates assume an endless supply of gas. Self-limited growth needn't be saturated, since the cycle may clear the residues that stop a reactant by itself. A window is where growth is self-limited, the metal's share of the deposit is within 9 at.% of the film's, the precursor doesn't go on depositing with its residues, and no foreign solid is named. One is named only if it's favoured at the end of every dose (in unlimited growth, of the precursor's), among the elements and the incomplete set of compounds, nearly all binary, that were calculated. The face also has to hold over one atom a nm² of each of its foreign elements, even if only in whole ligands, so a solid may be favoured within a window too. Of several, the one that gains most for each of its atoms is named, though another may be more stable. All four functionals put every checked deposition from a halide, a carbonyl or RuO4 too far uphill, by about half of its enthalpy's mean size, so a lack of growth, or etching, may be false even where they agree.", "doubt": "Any metal from the precursor by itself grows at this compound face's rates, though it would soon cover the face, so such growth may be false. The precursor's carbon has no sink in the model's main runs, so any that stays shuts the face, and limits the growth by assumption. A lack of deposition by the precursor alone, or a window's upper end, is therefore no sign that it's stable. Only bare C atoms and chains become graphite, so any other fragments can jam the face, and delay that by over 100 K.", "rev-vdW-DF2": {"outcomes": {"50 °C": "no growth of Ni2Al3", "75 to 100 °C": "no growth of Ni2Al3, with solid C favoured", "125 to 175 °C": "no growth of Ni2Al3, with solid C favoured; the co-reactant by itself, from the clean face, goes on depositing its own metal", "200 to 250 °C": "no growth of Ni2Al3, with solid C favoured", "275 to 475 °C": "no growth of Ni2Al3, with solid C favoured; the co-reactant by itself, from the clean face, goes on depositing its own metal", "500 °C": "the cycles deposit an excess of the co-reactant's metal, with solid C favoured; the co-reactant by itself, from the clean face, goes on depositing its own metal", "525 °C": "growth, off the film's composition, with solid C favoured; the co-reactant by itself, from the clean face, goes on depositing its own metal", "550 to 575 °C": "the cycles deposit an excess of the co-reactant's metal, off the film's composition, with solid C favoured; the co-reactant by itself, from the clean face, goes on depositing its own metal", "625 to 650 °C": "unlimited growth, off the film's composition, with solid C favoured; the co-reactant by itself, from the clean face, goes on depositing its own metal"}, "°C": [100, 150, 200, 250, 350, 400], "Ni in a cycle": [0, 0, 0, 0, 0, 0], "Al in a cycle": [0, 0, 0, 0, 0, 0.0099, 0], "Ni from the precursor alone, with no sink for its carbon": [0.017, 0, 0, 0, 0, 0, -0.011], "Ni from the precursor alone, if its residues can form solids, and its carbon graphite, with no barrier": [0.017, 0, 0, 0, 0, 0, -0.011], "atoms from Al(C2H5)3 alone, in one dose after a long exposure of the clean face": [0.1, 0.13, 0.12, 2.2, 29, 270], "at_400_°C_where_the_cycles_give_no_growth": {"most_limiting_step": "The face is still slowly filling with C, of which the doses remove less than they bring."}}, "r²SCAN+rVV10": {"outcomes": {"50 to 75 °C": "no growth of Ni2Al3", "100 to 125 °C": "no growth of Ni2Al3, with solid C favoured", "150 to 225 °C": "no growth of Ni2Al3, with solid C favoured; the co-reactant by itself, from the clean face, goes on depositing its own metal", "250 to 275 °C": "no growth of Ni2Al3, with solid C favoured", "300 to 475 °C": "no growth of Ni2Al3, with solid C favoured; the co-reactant by itself, from the clean face, goes on depositing its own metal", "500 °C": "the cycles deposit an excess of the co-reactant's metal, with solid C favoured; the co-reactant by itself, from the clean face, goes on depositing its own metal", "525 to 550 °C": "growth, off the film's composition, with solid C favoured; the co-reactant by itself, from the clean face, goes on depositing its own metal", "625 to 650 °C": "unlimited growth, off the film's composition, with solid C favoured; the co-reactant by itself, from the clean face, goes on depositing its own metal"}, "°C": [100, 150, 200, 250, 350, 400], "Ni in a cycle": [0, 0, 0, 0, 0, 0, 0], "Al in a cycle": [0, 0, 0, 0, 0, 0, 0], "Ni from the precursor alone, with no sink for its carbon": [0, 0, 0, 0, 0, 0], "Ni from the precursor alone, if its residues can form solids, and its carbon graphite, with no barrier": [0, 0, 0, 0, 0, 0], "atoms from Al(C2H5)3 alone, in one dose after a long exposure of the clean face": [0, 0.26, 1.1, 0.029, 0.26, 3.4, 32], "at_400_°C_where_the_cycles_give_no_growth": {"most_limiting_step": "The face is still slowly filling with C, of which the doses remove less than they bring."}}, "optB88-vdW": {"outcomes": {"50 °C": "no growth of Ni2Al3", "75 to 100 °C": "no growth of Ni2Al3, with solid C favoured", "125 to 475 °C": "no growth of Ni2Al3, with solid C favoured; the co-reactant by itself, from the clean face, goes on depositing its own metal", "500 °C": "the cycles deposit an excess of the co-reactant's metal, with solid C favoured; the co-reactant by itself, from the clean face, goes on depositing its own metal", "525 to 575 °C": "the cycles deposit an excess of the co-reactant's metal, off the film's composition, with solid C favoured; the co-reactant by itself, from the clean face, goes on depositing its own metal", "625 to 650 °C": "unlimited growth, off the film's composition, with solid C favoured; the co-reactant by itself, from the clean face, goes on depositing its own metal"}, "°C": [100, 150, 200, 250, 350, 400], "Ni in a cycle": [0, 0, 0, 0, 0, 0], "Al in a cycle": [0, 0, 0, 0, 0], "Ni from the precursor alone, with no sink for its carbon": [0, 0, 0, 0, 0, 0], "Ni from the precursor alone, if its residues can form solids, and its carbon graphite, with no barrier": [0, 0, 0, 0, 0, 0], "atoms from Al(C2H5)3 alone, in one dose after a long exposure of the clean face": [0.082, 3.7, 3.4, 0.57, 140, 1100], "at_400_°C_where_the_cycles_give_no_growth": {"most_limiting_step": "The face is still slowly filling with C, of which the doses remove less than they bring."}}, "RPBE": {"outcomes": {"50 to 100 °C": "no growth of Ni2Al3", "125 to 450 °C": "no growth of Ni2Al3, with solid C favoured; the co-reactant by itself, from the clean face, goes on depositing its own metal", "475 to 650 °C": "the cycles deposit an excess of the co-reactant's metal, with solid C favoured; the co-reactant by itself, from the clean face, goes on depositing its own metal"}, "°C": [100, 150, 200, 250, 350, 400], "Ni in a cycle": [0, 0, 0, 0, 0, 0.0073], "Al in a cycle": [0, 0, 0, 0, 0, 0], "Ni from the precursor alone, with no sink for its carbon": [0, 0, 0, 0.0058, 0, 0.0056, -0.0099], "Ni from the precursor alone, if its residues can form solids, and its carbon graphite, with no barrier": [0, 0, 0, 0.0058, 0, 0.012, 0], "atoms from Al(C2H5)3 alone, in one dose after a long exposure of the clean face": [0, 1.1, 3.5, 0.38, 0.98], "at_400_°C_where_the_cycles_give_no_growth": {"most_limiting_step": "The face is still slowly filling with C, of which the doses remove less than they bring."}}, "rev-vdW-DF2, if every adsorbate crowds every other": {"50 to 75 °C": "no growth of Ni2Al3", "100 to 175 °C": "no growth of Ni2Al3, with solid C favoured", "200 to 500 °C": "no growth of Ni2Al3, with solid C favoured; the co-reactant by itself, from the clean face, goes on depositing its own metal", "525 to 650 °C": "unlimited growth, off the film's composition, with solid C favoured; the co-reactant by itself, from the clean face, goes on depositing its own metal"}}, "one_simulated_cycle": {"about": "Cycle 100 of rev-vdW-DF2's simulation at 400 °C, on each nm². Only the largest amounts are given.", "doses": [{"dose": "Ni(CH2CHCH2)Cp", "gases_given_off_less_taken_up": {"Al(C2H5)3(g)": 0.087}, "left_after_its_purge": {"Al*": 4.7, "cyclo[CCCHCHCH]*": 4.2, "Al(C2H5)*": 0.99}, "change_in_solids": {"NiAl3(s)": 0.039}}, {"dose": "Al(C2H5)3", "gases_given_off_less_taken_up": {"Al(C2H5)3(g)": -0.098, "C2H4(g)": 0.026, "H2(g)": 0.011}, "left_after_its_purge": {"Al*": 4.6, "cyclo[CCCHCHCH]*": 4.2, "Al(C2H5)*": 1.2}, "change_in_solids": {"NiAl3(s)": -0.037}}], "atoms_still_piling_up_in_each_cycle": {"H": 0.0086, "Al": 0.0062, "C": 0.0056}}, "simulated_window_up_to_400_°C": {"rev-vdW-DF2": "none", "r²SCAN+rVV10": "none", "optB88-vdW": "none", "RPBE": "none", "agreement": "No functional has one.", "rev-vdW-DF2, if every adsorbate crowds every other": "none"}}